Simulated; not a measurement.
{"formula": "KCmS4", "space_group": "P4/nbm", "property": "magnetocrystalline anisotropy and orbital moments", "method": {"name": "r²SCAN with spin–orbit coupling, in the projected form, self-consistently", "program": "dft", "known_error": "On insulators with first-row d³ or high-spin d⁵ ions in our tests, it missed the measured anisotropy by up to 0.35 meV per magnetic atom. On eight of those in the DFT code, second variation missed by up to 0.13 meV, which was half of that crystal's measured value, and gave the wrong sign for one with a tiny anisotropy. r²SCAN has no unique form for spins that can tilt. On 60 random magnets with small cells, in the DFT code but with older PAW data and coarser k-meshes, the spin–orbit part in its multicollinear form, which we trust less, differed from the projected form's by a median of 21%, and had the other sign for 6."}, "notes": ["In the calculated order, spins are opposed in all of the Cm–Cm pairs at 4.25 Å and in none at 6.01 Å. The real crystal's pattern can be another.", "The anisotropy is for 0 K, and includes the dipolar energy.", "The remaining notes are on the crystal's structure and ground state.", "Nearly all the compounds of Cm from which the hull is built are copies of like elements' compounds, so a missing competing phase is likelier than usual.", "The gap in r²SCAN is typically 20 to 30% too narrow, by our tests.", "r²SCAN can choose the wrong magnetic order, or give one to a crystal that really has none."], "values": {"anisotropy_constant_MJ_per_m3": 1.21, "anisotropy_energy_meV_per_magnetic_atom": 1.1, "easy_axis": "c", "direction_is_clear_of_the_known_error": true}, "structure": {"origin_choice": 2, "cell": {"a": 6.005, "c": 7.973}, "sites": [["K", "2a", 0.25, 0.25, 0], ["Cm", "2b", 0.25, 0.25, 0.5], ["S", "8m", 0.1261, 0.8739, 0.2907]], "relaxed_in": "r²SCAN", "starting_structure": "a guess, made by putting other elements into another crystal's structure, with its cell estimated from like compounds, by learned potentials and a fit to DFT's volumes"}, "ground_state": {"method": "r²SCAN", "program": "dft", "energy_above_hull_meV_per_atom": 7, "magnetic_order": "antiferromagnetic"}, "notes_on_the_results": {"notes": ["The anisotropy is from self-consistent runs with spin–orbit coupling, which is too strong in a 5f shell for second variation. In r²SCAN, without the coupling, the spin moments within atomic spheres are Cm ±6.75 μB. Without spin–orbit coupling, and on a rough k-mesh, the gap is about 1.5 eV. With the coupling, the narrowest in the self-consistent runs is 1.44 eV.", "The easy axis is c. Spins at right angles to it, along [110], cost 1.08 meV per magnetic atom more, so K = 1.21 MJ/m³.", "The half-filled 5f shell's orbital moment isn't found here, so no magnetisation, anisotropy field or hardness is given. None of our tests had such a shell.", "The dipolar part is summed over the spin density of the run without spin–orbit coupling. It leaves out each atom's field on itself, taking an atom to be all the points that lie nearest to it.", "In its projected form, r²SCAN sees the spin density only along the direction that is being tested, so a tilt of the spins away from that direction has no exchange field.", "The finest k-mesh has 108 points, with a smearing of 0.05 eV. The directions are compared by their free energies at that smearing. The PAW data and the cutoff, of 528 eV, are the defaults of the DFT code."]}, "run_times": {"this_property": ["r²SCAN single point (12 atoms, 32 k-points, spin-polarised): 11 s on 8 vCPUs (Intel Xeon).", "NumPy and SciPy, dipolar sum over the spin density: 6 s on 8 vCPUs (Intel Xeon).", "r²SCAN single point with force-theorem magnetic anisotropy, continued from the converged state (12 atoms, 32 k-points, spin-polarised): 34 s on 8 vCPUs (Intel Xeon).", "r²SCAN+SOC single point, 6 runs (12 atoms, non-collinear): from 19 s (32 k-points) to 63 s (108 k-points) on 8 vCPUs (Intel Xeon), summing to 3.9 min.", "Together these used 38 vCPU-minutes."]}}